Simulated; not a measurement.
{"formula": "NiPd2Zn9", "space_group": "P-1", "property": "plasma frequency and Fermi velocity", "method": {"name": "r²SCAN", "program": "The DFT code and BoltzTraP2 26.3.1", "known_error": "In our tests on 28 metals, its plasma frequencies missed the measured ones by 13% in the median and were mostly too high, most of all in the magnets Fe and FeSn, at 1.7 and 2.6 times the measured."}, "notes": ["BoltzTraP2 interpolated the bands from 5050 irreducible k-points. The sums over the Fermi surface are at 300 K, without spin–orbit coupling. The plasma frequency is Drude's, unscreened. All electrons are taken to have one mean free path λ, which isn't calculated. Correlations that make electrons heavier are left out."], "caution": "The crystal's structure or ground state is in some doubt; see the notes after the results.", "structure": {"cell": {"a": 4.745, "b": 5.693, "c": 6.175, "alpha": 83.82, "beta": 83.65, "gamma": 85.89}, "sites": [["Ni", "1a", 0, 0, 0], ["Pd", "2i", 0.2525, 0.8944, 0.5896], ["Zn", "1h", 0.5, 0.5, 0.5], ["Zn", "2i", 0.0049, 0.3149, 0.6769], ["Zn", "2i", 0.2411, 0.2381, 0.2499], ["Zn", "2i", 0.2488, 0.5916, 0.9259], ["Zn", "2i", 0.4921, 0.1582, 0.8337]], "relaxed_in": "r²SCAN", "starting_structure": "a calculated one from the Alexandria database"}, "values": {"plasma_frequency_eV": 6.55, "rms_fermi_velocity_1e5_m_per_s": 8.9, "resistivity_times_mean_free_path_1e-16_ohm_m2": 10.8, "lowest_plasma_frequency_eV": 5.48, "highest_plasma_frequency_eV": 7.22, "resistivity_times_mean_free_path_along_best_axis_1e-16_ohm_m2": 9.37, "resistivity_times_mean_free_path_along_worst_axis_1e-16_ohm_m2": 13.9}, "ground_state": {"method": "r²SCAN", "program": "dft", "energy_above_hull_meV_per_atom": 92, "magnetic_order": "none"}, "notes_on_the_results": {"notes": ["The plasma frequency is 7.22 eV at 18° from [110], 6.82 at 14° from [01−1] and 5.48 at 28° from [1−1−1], with a root mean square of 6.55. On their own k-mesh, these sums have 0.28 states per eV and atom at the Fermi level.", "The resistivity times λ is 9.37 × 10⁻¹⁶ Ω m² at 18° from [110], 9.99 at 13° from [01−1] and 13.9 at 28° from [1−1−1], with a harmonic mean of 10.8.", "The remaining notes are on the crystal's structure and ground state.", "Started from a learned potential's guess instead, DFT relaxes the crystal into another form, with space group P-1 and 13.56 Å³ per atom, which is 31 meV per atom lower, and which the energy above the hull doesn't count."]}, "run_times": {"this_property": ["r²SCAN single point with band energies, 11 runs (12 atoms, 294 k-points): from 14 s (bands at 320 k-points) to 71 s (bands at 881 k-points) on 16 vCPUs, summing to 7.0 min.", "BoltzTraP2, band interpolation and Boltzmann transport, 3 runs (12 atoms, 6 bands): from 9 s (226 irreducible k-points) to 20 s (1,762 irreducible k-points) on 4 vCPUs (Intel Xeon), summing to 42 s.", "BoltzTraP2, band interpolation and Boltzmann transport (12 atoms, 6 bands, 5,050 irreducible k-points): 80 s on 32 vCPUs (Intel Xeon).", "Together these used 2.6 vCPU-hours."]}}